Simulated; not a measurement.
{"kind": "a ferroelectric domain wall in a random alloy", "material": "Al₀.₆₆₇Y₀.₃₃₃N", "phase": "wurtzite (P6₃mc), whose non-polar parent has flat hexagonal layers. That phase is assumed, and needn't be the stable one, nor switch in practice", "condition": "on its own relaxed lattice", "wall": "180° wall on (21-30), an IDB* with a kink every 2½ cells, whose step moves those kinks", "method": "Plane-wave PAW DFT at 0 K, with no applied field and no zero-point energy, in the DFT code, whose builds are named with the runs below. The main method is r²SCAN+rVV10, on whose forces the structures were relaxed. The periodic cell has 216 sites and two walls, and is 29 Å long. It holds one random arrangement (number 2), with the guests spread evenly over the planes, and its lattice is the single domain's, relaxed in the host's shape. The wall's energy is the mean of four walls, from two cells in which the domains have changed places, so that the alloy's local preference for either domain cancels. One wall was then put at four places, 1.1 Å apart, which climbing elastic bands join. The learned potential PET-MAD proposed starts and steps. It relaxed 6 shaken copies of each single domain, 11 of each place of the wall and several starting paths for each band, and DFT tried the lowest. A copy of a single domain in which a row had reversed wasn't counted, though in a rich alloy one can be lower. The values in r²SCAN, PBEsol, LDA and HSE06 are single points on the main method's structures, stretched as each one's lattice of the pure host is, which tend to agree better than separate relaxations would. In a rich alloy the pure host's stretch leaves the other methods under stress. The DFT code's energies are on a shifted 2×2×1 k-mesh, at a cutoff of 540 eV (510 in HSE06). Its search for lower electronic states was on for each of those points, which were closed shells, without spin. Each step reverses only two columns, so its barrier goes by the few cations in those, and no mean is given.", "numerical_checks": "One arrangement in a small cell is only a sample. Along one series of AlScN the wall's energy strayed from a smooth trend by up to about 20%. Barriers hold only for the cell that is named, since in AlN eight lone defects' effects on one changed by 100% of their mean size, on average, in a cell of twice the area.", "series": ["The 180° wall on (21-30), an IDB* with a kink every 2½ cells, whose step moves those kinks, in AlN alloyed with Y, in arrangement 2, changing the share of its Al that is replaced", "The 180° wall on (21-30), an IDB* with a kink every 2½ cells, whose step moves those kinks, in AlN with about 33% of its Al replaced, in arrangement 2, changing the guests"], "lab_check": "No measured barrier or binding energy was found, nor any directly measured wall energy, so those are unchecked. The main method met five of six marks on walls' structure and gap, which were set beforehand. At GaN's (10-10) wall one domain's Ga layers lie 7.5 pm along c from the other's N layers, against a measured 8 ± 1 (7% less), and the wall expands by 4.7 pm, against 0 ± 4, which is the miss (1.7% of the planes' spacing; Labat et al., doi:10.1021/acsnano.5b03857). That plane is lower than (11-20), as is seen. The gap there is unchanged within 0.4%, where luminescence suggests a fall of 0.55% (arXiv:1607.04036). That met its mark only barely, so small changes of a gap shouldn't be trusted. In GaN with 31% Sc, the steps between facing columns are 2% larger for the metals, and 15% smaller for N, than those imaged in a film that its authors modelled at that share (arXiv:2312.08645).", "wall_energy_mJ_per_m2": {"r²SCAN+rVV10": 185, "r²SCAN": 176, "PBEsol": 169, "LDA": 180, "HSE06": 169}, "agreement": "The methods agree on the sign of the wall's energy, and span 9% of the largest value.", "frame": "The wall lies in the xy plane, with the domain A above it and B below, and a step moves it upwards, so that B grows. From the non-polar parent, A's cations are shifted against its anions towards +x, and B's towards −x, and at a 90° wall both towards +z as well. A row is a line of atoms along x.", "steps": [{"band": 1, "cations_in_the_rows_that_reverse": {"Al": 3, "Y": 1}, "top_over_its_first_and_last_end_eV": {"r²SCAN+rVV10": [0.664, 0.364], "r²SCAN": [0.659, 0.367], "PBEsol": [0.603, 0.344], "LDA": [0.626, 0.357], "HSE06": [0.644, 0.355]}, "highest_climb_between_its_images_upwards_and_downwards_eV": {"r²SCAN+rVV10": [0.66, 0.49]}}, {"band": 2, "cations_in_the_rows_that_reverse": {"Y": 2, "Al": 2}, "barrier_upwards_and_downwards_eV": {"r²SCAN+rVV10": [1.209, 1.392], "r²SCAN": [1.206, 1.367], "PBEsol": [1.052, 1.217], "LDA": [1.102, 1.286], "HSE06": [1.165, 1.337]}}, {"band": 3, "cations_in_the_rows_that_reverse": {"Al": 3, "Y": 1}, "barrier_upwards_and_downwards_eV": {"r²SCAN+rVV10": [1.52, 1.06], "r²SCAN": [1.506, 1.085], "PBEsol": [1.364, 0.986], "LDA": [1.418, 0.998], "HSE06": [1.502, 1.092]}}], "in_r²SCAN+rVV10": {"lattice_Å": {"a": 3.327, "c": 5.231}, "shift_between_the_domains_as_a_share_of_the_pure_host's": 1.003, "wall's_area_in_the_cell_Å2": 92.1, "pure_host's_wall_energy_mJ_per_m2": 292, "bonds_and_charges": {"about": "An ion's neighbours are the counter-ions within 1.27 times the mean of its three shortest bonds.", "in_a_single_domain": {"Y": {"ions_by_number_of_neighbours": {"4": 28, "5": 8}, "shortest_mean_longest_bond_Å": [2.121, 2.251, 2.785], "least_and_most_Bader_charge": [1.91, 2.02]}, "N": {"least_and_most_Bader_charge": [-2.5, -1.84]}, "Al": {"ions_by_number_of_neighbours": {"4": 72}, "shortest_mean_longest_bond_Å": [1.823, 1.931, 2.161], "least_and_most_Bader_charge": [2.46, 2.5]}}, "within_2.9_Å_of_the_walls": {"Y": {"ions_by_number_of_neighbours": {"4": 14, "5": 2}, "shortest_mean_longest_bond_Å": [2.094, 2.225, 2.654], "least_and_most_Bader_charge": [1.92, 2.02]}, "N": {"least_and_most_Bader_charge": [-2.5, -2.0]}, "Al": {"ions_by_number_of_neighbours": {"4": 32}, "shortest_mean_longest_bond_Å": [1.822, 1.923, 2.067], "least_and_most_Bader_charge": [2.46, 2.5]}}}}, "gap_on_the_k-mesh,_which_misses_Γ,_in_a_single_domain_and_with_the_walls_eV": {"r²SCAN+rVV10": [3.26, 3.24], "HSE06": [4.03, 4.04]}, "structure_in_r²SCAN+rVV10": {"about": "The atoms within 2.9 Å of the plane where the domains were joined, in Å.", "cell": [[10.462, 0.0, 0.0], [0.0, 8.802, 0.0], [-0.247, 3.093, 29.417]], "atoms": ["Y -0.319 2.614 -2.853", "N 2.507 2.567 -2.866", "Y 4.881 2.502 -2.742", "N 7.858 2.573 -2.841", "Al 2.124 4.469 -2.566", "N 0.268 4.685 -2.341", "Al 7.488 4.487 -2.414", "N 5.624 4.552 -2.434", "Al -0.460 8.098 -1.674", "N 2.857 8.384 -1.995", "Y 5.064 8.119 -1.813", "N 8.036 8.152 -1.678", "Al 2.127 1.245 -1.480", "N 0.231 1.009 -1.460", "Al 7.625 1.247 -1.374", "N 5.775 1.229 -1.247", "Al -0.423 5.230 -0.675", "N 2.931 4.901 -0.967", "Al 4.845 5.029 -0.815", "N 8.123 5.048 -0.727", "Y 2.251 6.919 -0.373", "N 0.017 6.992 -0.189", "Al 7.530 6.802 -0.298", "N 5.560 6.645 -0.257", "Y 0.090 1.867 0.576", "N 2.401 1.875 0.404", "Y 5.691 1.976 0.723", "N 8.046 1.903 0.508", "Al 2.890 3.753 0.572", "N -0.250 4.056 0.776", "Al 8.339 3.884 0.747", "N 4.770 3.850 0.572", "Al 0.255 7.522 1.674", "N 2.194 7.673 1.716", "Y 5.481 7.670 1.694", "N 7.765 7.448 1.482", "Al 2.778 0.635 1.964", "N -0.388 0.405 2.195", "Al 8.254 0.399 1.896", "N 4.590 0.786 2.163", "Al 0.385 4.513 2.471", "N 2.287 4.635 2.230", "Y 5.495 4.584 2.452", "N 7.719 4.556 2.373", "Al 8.339 6.267 2.898"]}, "run_times": ["r²SCAN+rVV10 relaxation of the unit cell, with starts or steps proposed by the learned potential PET-MAD, and its Berry phases (4 atoms): 26 s on 8 vCPUs (AMD EPYC).", "r²SCAN+rVV10 relaxations and elastic bands of a clean wall in the DFT code, with starts or steps proposed by the learned potential PET-MAD (108 atoms): 710 s on 8 vCPUs (AMD EPYC).", "r²SCAN+rVV10 single points, with a search for lower electronic states (108 atoms): 142 s on 8 vCPUs (AMD EPYC).", "r²SCAN+rVV10 relaxations of the alloy's two single domains, in the DFT code, with starts or steps proposed by the learned potential PET-MAD (216 atoms): 388 s on 16 vCPUs (AMD EPYC).", "r²SCAN+rVV10 relaxations of the alloy with the wall at one place, in the DFT code, with starts or steps proposed by the learned potential PET-MAD, 5 runs (216 atoms): 346 to 448 s each on 16 vCPUs (AMD EPYC).", "r²SCAN+rVV10 elastic bands of one step of the wall, in the DFT code, with starts or steps proposed by the learned potential PET-MAD, 3 runs (216 atoms): 1,904 to 2,283 s each on 16 vCPUs (AMD EPYC, Intel Xeon).", "r²SCAN+rVV10 single points, with a search for lower electronic states (216 atoms): 1,699 s on 16 vCPUs (AMD EPYC).", "r²SCAN relaxation of the unit cell, with starts or steps proposed by the learned potential PET-MAD, and its Berry phases (4 atoms): 22 s on 8 vCPUs (AMD EPYC).", "r²SCAN single points, with a search for lower electronic states (216 atoms): 2,809 s on 16 vCPUs (Intel Xeon).", "PBEsol relaxation of the unit cell, with starts or steps proposed by the learned potential PET-MAD, and its Berry phases (4 atoms): 20 s on 8 vCPUs (AMD EPYC).", "PBEsol single points, with a search for lower electronic states (216 atoms): 396 s on 16 vCPUs (AMD EPYC).", "LDA relaxation of the unit cell, with starts or steps proposed by the learned potential PET-MAD, and its Berry phases (4 atoms): 17 s on 8 vCPUs (AMD EPYC).", "LDA single points, with a search for lower electronic states (216 atoms): 412 s on 16 vCPUs (AMD EPYC).", "HSE06 relaxation of the unit cell, with starts or steps proposed by the learned potential PET-MAD (4 atoms): 19 s on 8 vCPUs (AMD EPYC).", "HSE06 single points, with a search for lower electronic states (216 atoms): 148 s on one H200."]}